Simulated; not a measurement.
{"formula": "Ca4O(PO4)2", "space_group": "P2_1", "property": "band gap under pressure", "method": {"name": "r²SCAN, from cells of slightly less and more volume with the shape and atoms relaxed, at 0 K", "program": "dft", "known_error": "In our tests of r²SCAN on nine mostly stiff crystals without moments, the gap's dE/d ln V was on average 1.0 eV from the measured one and its dE/dP 7 meV per GPa, though a soft crystal's error per GPa can be many times that."}, "notes": ["The remaining notes are on the crystal's structure and ground state.", "The gap in r²SCAN is typically 20 to 30% too narrow, by our tests."], "values": {"gap_slope_with_pressure_meV_per_GPa": 33.3, "gap_slope_with_log_volume_eV": -2.81, "least_direct_gap_slope_with_log_volume_eV": -2.78, "hydrostatic_bulk_modulus_GPa": 84.4}, "structure": {"cell": {"a": 6.999, "b": 11.944, "c": 9.432, "beta": 90.85}, "sites": [["Ca", "2a", 0.0133, 0, 0.3628], ["Ca", "2a", 0.0324, 0.7748, 0.8935], ["Ca", "2a", 0.2301, 0.2348, 0.4683], ["Ca", "2a", 0.248, 0.5098, 0.0127], ["Ca", "2a", 0.2583, 0.0395, 0.7436], ["Ca", "2a", 0.2708, 0.7312, 0.2526], ["Ca", "2a", 0.4675, 0.2297, 0.1027], ["Ca", "2a", 0.4867, 0.9848, 0.4127], ["P", "2a", 0.2319, 0.3229, 0.7852], ["P", "2a", 0.239, 0.008, 0.0895], ["P", "2a", 0.2368, 0.4726, 0.3198], ["P", "2a", 0.2904, 0.7571, 0.6248], ["O", "2a", 0.0425, 0.2985, 0.7064], ["O", "2a", 0.0797, 0.5491, 0.2612], ["O", "2a", 0.0825, 0.958, 0.9929], ["O", "2a", 0.096, 0.6955, 0.6263], ["O", "2a", 0.1653, 0.1172, 0.1596], ["O", "2a", 0.2089, 0.4347, 0.4745], ["O", "2a", 0.2288, 0.2952, 0.9446], ["O", "2a", 0.2309, 0.0592, 0.5099], ["O", "2a", 0.2476, 0.3655, 0.227], ["O", "2a", 0.2645, 0.6932, 0.0156], ["O", "2a", 0.2705, 0.4509, 0.774], ["O", "2a", 0.2901, 0.9293, 0.2137], ["O", "2a", 0.2891, 0.8419, 0.75], ["O", "2a", 0.3276, 0.8143, 0.4835], ["O", "2a", 0.3851, 0.2528, 0.7113], ["O", "2a", 0.4137, 0.0373, -0.0014], ["O", "2a", 0.4218, 0.5406, 0.314], ["O", "2a", 0.4585, 0.6748, 0.6578]], "relaxed_in": "r²SCAN", "starting_structure": "a measured one from the Crystallography Open Database"}, "ground_state": {"method": "r²SCAN", "program": "dft", "energy_above_hull_meV_per_atom": 0, "band_gap_eV": 5.13, "magnetic_order": "none"}, "notes_on_the_results": {"notes": ["With 2% less and more volume (steps of 0.02 in ln V), and the shape and atoms relaxed, the pressure changes by +1.78 and −1.60 GPa, which is a bulk modulus of 84.4 GPa. Each 1% of volume changes a by 0.26%, b by 0.40% and c by 0.35%, and the angles too.", "The r²SCAN gap changes by +56 meV when squeezed and by −56 meV when stretched, so dE/d ln V is −2.81 eV and dE/dP is 33.3 meV per GPa.", "The least direct gap changes by +55 meV when squeezed and by −56 meV when stretched, so its dE/d ln V is −2.78 eV and its dE/dP is 32.9 meV per GPa."]}, "run_times": {"this_property": ["r²SCAN relaxation in a fixed cell, 7 runs (60 atoms, 48 k-points): from 74 s (4 steps) to 2.5 min (5 steps) on 16 vCPUs (AMD EPYC), summing to 12 min.", "r²SCAN single point with band energies, 3 runs (60 atoms, 12 k-points, bands at 23 k-points): 33 to 49 s each on 16 vCPUs (AMD EPYC), summing to 2.0 min.", "Together these used 3.9 vCPU-hours."]}}